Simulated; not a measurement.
{"formula": "BiU2N2", "space_group": "I4/mmm", "property": "band gap", "method": {"name": "HSE06, without phonons or spin–orbit coupling", "program": "dft", "known_error": "In our tests HSE06 left no gap in two magnets that are measured to have one of about 1 eV or more."}, "notes": ["The calculation keeps the crystal's symmetry, so it could miss a gap that needs orbitals or charges to order, or atoms to pair.", "The remaining notes are on the crystal's structure and ground state.", "A partly filled 5f shell has several states in r²SCAN, and a calculation can end in one that is up to 0.1 eV per atom above the lowest, with another gap and another ranking of the magnetic orders. In our tests, r²SCAN's volumes for metals with moments on uranium ran from 4% too small to 7% too large. In our tests against measurement, r²SCAN bound U₂N₃ too strongly, by 0.12 to 0.15 eV per atom, though it had UN's formation energy right.", "DFT can miss strong correlation in the 5f bands of uranium, so the real states at the Fermi level may be quite different.", "r²SCAN can give a metal moments that are too large, or that the real one lacks, and can choose the wrong order."], "caution": "Some of these results are doubtful; see the notes after them.", "structure": {"cell": {"a": 3.933, "c": 12.626}, "sites": [["Bi", "2a", 0, 0, 0], ["U", "4e", 0, 0, 0.3386], ["N", "4d", 0, 0.5, 0.25]], "relaxed_in": "r²SCAN", "starting_structure": "a measured one from the Crystallography Open Database"}, "values": {"band_gap_eV": 0.0}, "ground_state": {"method": "r²SCAN", "program": "dft", "energy_above_hull_meV_per_atom": 0, "band_gap_eV": 0.0, "band_gap_with_spin_orbit_eV": 0.0, "magnetic_order": "ferromagnetic"}, "notes_on_the_results": {"notes": ["Neither spin has a gap at the Fermi level in HSE06.", "HSE06's state is the lower of two that were found with the d or f orbitals filled differently, by 56 meV per atom.", "The remaining notes are on the crystal's structure and ground state.", "Learned potentials relaxed some other structures of this formula and put them higher, and DFT didn't calculate them, so one may still be lower.", "The ground state's moments on uranium are the spins alone, without the orbital moments that spin–orbit coupling brings. The real moments on uranium, and their order, may be quite different, and in many such metals they vanish.", "A distortion to a lower symmetry strains the crystal by up to 0.8%, which is averaged out in the structure that is given."]}, "run_times": {"this_property": ["HSE06 single point with band energies, 4 runs (5 atoms, 147 k-points, bands at 15 k-points, spin-polarised): 4.0 to 5.8 min each on 16 vCPUs (AMD EPYC), summing to 19 min.", "PBEsol+U single point, 3 runs (5 atoms, 32 k-points, spin-polarised): 6 s each on 4 vCPUs (AMD EPYC), summing to 18 s.", "PBEsol+U search for the lowest filling of the orbitals (5 atoms, 32 k-points, spin-polarised, light settings): 75 s on 4 vCPUs (AMD EPYC).", "Together these used 5.3 vCPU-hours."]}}